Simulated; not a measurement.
{"formula": "K3HgF7", "space_group": "Cm", "property": "magnetic ground state among collinear orders", "method": {"name": "r²SCAN", "program": "dft", "known_error": "On insulators without a U in our tests, it told rightly whether a magnet has a net moment or is an antiferromagnet in 124 of 135, missed measured ordered moments by 0.4 μB on average, and gave an order to 9 of 22 that really have none. Its competing phases and elements may have used any of our builds. Put on one zero, their energies agreed within 0.13 meV per atom in nine of ten, but about one magnetic run in fifty ended in another state."}, "notes": ["The moments are spins alone, and a site's is that within a sphere whose radius is about 0.4 of its atom's shortest bond.", "A label such as F1 counts that element's sites, in the structure's order.", "The values with spin–orbit coupling rest on a further run, with no atom moved and the spins started along c. All the others leave it out."], "caution": "Some of these results are doubtful; see the notes after them.", "values": {"magnetic_order": "ferromagnetic", "kind_of_order_is_decided_in_this_method": false, "net_moment_μB_per_formula_unit": 2.0, "magnetisation_T": 0.12, "site_moments_μB": {"Hg": 0.5, "F1": 0.15, "F2": 0.29, "F3": 0.22, "F4": 0.22, "F5": 0.21}, "with_spin_orbit": {"sizes_of_spin_moments_μB": {"Hg": 0.5, "F": {"from": 0.15, "to": 0.29}}, "net_spin_moment_μB_per_formula_unit": 1.97}, "without_it_on_the_same_k_points": {"sizes_of_spin_moments_μB": {"Hg": 0.5, "F": {"from": 0.15, "to": 0.29}}, "net_spin_moment_μB_per_formula_unit": 2.0}, "list_of_orders": [{"order": "parallel spins", "energy_meV_per_magnetic_atom": 0}, {"order": "spins opposed in none of the Hg–Hg pairs at 5.47 Å and all at 6.75 Å", "energy_meV_per_magnetic_atom": 0.3}, {"order": "spins opposed in half of the Hg–Hg pairs at 5.47 Å and none at 6.75 Å", "energy_meV_per_magnetic_atom": 2.5}, {"order": "spins opposed in half of the Hg–Hg pairs at 5.47 Å and all at 6.75 Å", "energy_meV_per_magnetic_atom": 2.8}, {"order": "spins opposed in all of the Hg–Hg pairs at 5.47 Å and none at 6.75 Å", "energy_meV_per_magnetic_atom": 5.3}]}, "structure": {"cell": {"a": 7.341, "b": 8.122, "c": 6.753, "beta": 108.38}, "sites": [["K", "2a", 0, 0, 0], ["K", "4b", 0.0182, 0.266, 0.5369], ["Hg", "2a", 0.4912, 0, 0.0466], ["F", "2a", 0.3458, 0, 0.2803], ["F", "2a", 0.635, 0, 0.8182], ["F", "2a", 0.8429, 0, 0.6031], ["F", "4b", 0.1598, 0.3072, 0.2107], ["F", "4b", 0.3159, 0.1781, 0.8569]], "relaxed_in": "r²SCAN", "starting_structure": "a calculated one from the Alexandria database"}, "ground_state": {"method": "r²SCAN", "program": "dft", "energy_above_hull_meV_per_atom": 44}, "notes_on_the_results": {"notes": ["By their coarse meshes of k-points, the list's energies can be several meV off.", "The crystal's relaxation moved far from the starting structure.", "The magnetic order is undecided, since the lowest states are too close to rank with confidence. One of them has opposed spins and no net moment, and the values are for another.", "This is the lowest state found from 12 collinear starts. The list's distances and energies, per Hg, are from rougher runs with fewer k-points, on the structure relaxed from parallel spins. With the full k-points, and relaxed only where that promised a gain, the best other state lies 0.3 meV per Hg higher. In the rougher runs, an opposed order at +3.9 meV per Hg has a gap in r²SCAN that is 0.07 eV wider than parallel spins'. The list leaves out further states, from +3.9 up.", "At its size, the gap in r²SCAN is typically 20 to 40% too narrow, by our tests, and can be under half the real one."]}}